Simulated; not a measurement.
{"material": "amorphous Ti₀.₈Si₀.₂O₂ on GaN", "family": "amorphous insulators on GaN and silicon carbide", "design": {"channel": "GaN", "host": "Ti", "guest": "Si", "share": 0.2, "nitrogen": 0}, "what": "one periodic stack of amorphous Ti₀.₈Si₀.₂O₂ and GaN(0001), with two interfaces", "formula": "Ga120Ti28H18N120O79Si7", "method": "Quenched from the melt with the learned potential PET-MAD, and partly relaxed in r²SCAN with the channel's inner planes held. The barriers use this stack's line-up, HSE06 edges for the channel, and dielectric-dependent PBE0 edges for the vibrating glass. The channel is two mirrored halves, whose backs are capped with hydrogen and face each other across a gap.", "check_against_measurements": {"summary": "Barriers for holes were compared with 18 photoemission values from three groups, mostly of simple oxides on GaN. A change of insulator within one group's values was 0.63 eV off, against 1.03 eV for predicting no change, but among the metal oxides alone it was hardly better than predicting no change. Barriers for electrons failed the same check (1.6 eV off, no better than no change), and oxynitrides, the interface's own dipole and the other properties are unchecked.", "properties": {"barrier for holes": {"bar": "missed, with an error in a change of 0.63 eV, where 0.5 was allowed and predicting no change gives 1.03", "least_change_taken_as_resolved": "0.65 eV"}}, "failed": {"barrier for electrons": "an error in a change of 1.63 eV, against a bar of 0.50 and 1.60 for predicting no change"}}, "caveats": ["The hybrid's gaps of these glasses can miss those of real films by about 2 eV either way. Silica's is 9.9 eV against a measured 8.9 (Afanas'ev and Stesmans, 2000), and MgO's barriers on GaN are 2.3 eV for holes and 0.1 for electrons, against a measured 1.2 and 2.8 (Supardan and colleagues, 2019)."], "caution": "Some of these results are doubtful; see the notes after them.", "against_photoemission": "This very pair wasn't compared. In the check's TiO₂ on GaN, the insulator's conduction edge over the channel's valence edge is 0.53 eV above one group's measured value, and the barrier for holes is 0.34 eV above one group's measured value. This design may miss by another amount.", "quench_ps": 13.8, "barriers_ev": {"electrons": 0.954, "holes": 1.145}, "r2scan_gap_at_one_k_point_ev": 2.29, "largest_force_left_ev_angstrom": 0.118, "structure_from_learned_potential": {"lattice_angstrom": [[9.567, 5.524, 0.0], [-9.567, 5.524, 0.0], [0.0, 0.0, 45.367]], "sites_fractional": [["Ga", 0.9999, 0.5018, 0.6192], ["Ga", 0.1644, 0.8371, 0.6162], ["Ga", 0.9939, 0.0015, 0.6183], ["Ga", 0.1589, 0.3313, 0.6187], ["Ga", 0.3325, 0.6672, 0.6146], ["Ga", 0.3278, 0.1717, 0.6204], ["Ga", 0.4927, 0.4975, 0.6192], ["Ga", 0.661, 0.8334, 0.6172], ["Ga", 0.4933, 0.9985, 0.6166], ["Ga", 0.6654, 0.3315, 0.6197], ["Ga", 0.8287, 0.6645, 0.6217], ["Ga", 0.8206, 0.1596, 0.6173], ["N", 0.1628, 0.6666, 0.6028], ["N", 0.3299, 0.0072, 0.6044], ["N", 0.1616, 0.1665, 0.6041], ["N", 0.3267, 0.4958, 0.6036], ["N", 0.4968, 0.8343, 0.6021], ["N", 0.4994, 0.3342, 0.6059], ["N", 0.6629, 0.664, 0.6057], ["N", 0.8272, 0.9968, 0.603], ["N", 0.6599, 0.1666, 0.6033], ["N", 0.8322, 0.5009, 0.606], ["N", 0.9925, 0.8321, 0.6057], ["N", 0.9912, 0.3309, 0.6053], ["Ga", 0.1656, 0.6661, 0.5605], ["Ga", 0.3333, 0.0018, 0.5613], ["Ga", 0.1665, 0.1666, 0.5615], ["Ga", 0.3326, 0.4988, 0.5609], ["Ga", 0.5002, 0.8339, 0.5601], ["Ga", 0.5, 0.3331, 0.5622], ["Ga", 0.6665, 0.666, 0.5621], ["Ga", 0.8328, 0.9995, 0.5608], ["Ga", 0.6662, 0.1672, 0.5609], ["Ga", 0.8333, 0.5004, 0.5622], ["Ga", 0.9981, 0.8329, 0.5619], ["Ga", 0.9992, 0.3334, 0.5617], ["N", 0.0, 0.5, 0.5471], ["N", 0.1667, 0.8333, 0.5471], ["N", 0.0, 0.0, 0.5471], ["N", 0.1667, 0.3333, 0.5471], ["N", 0.3333, 0.6667, 0.5471], ["N", 0.3333, 0.1667, 0.5471], ["N", 0.5, 0.5, 0.5471], ["N", 0.6667, 0.8333, 0.5471], ["N", 0.5, 0.0, 0.5471], ["N", 0.6667, 0.3333, 0.5471], ["N", 0.8333, 0.6667, 0.5471], ["N", 0.8333, 0.1667, 0.5471], ["Ga", 0.0, 0.5, 0.504], ["Ga", 0.1667, 0.8333, 0.504], ["Ga", 0.0, 0.0, 0.504], ["Ga", 0.1667, 0.3333, 0.504], ["Ga", 0.3333, 0.6667, 0.504], ["Ga", 0.3333, 0.1667, 0.504], ["Ga", 0.5, 0.5, 0.504], ["Ga", 0.6667, 0.8333, 0.504], ["Ga", 0.5, 0.0, 0.504], ["Ga", 0.6667, 0.3333, 0.504], ["Ga", 0.8333, 0.6667, 0.504], ["Ga", 0.8333, 0.1667, 0.504], ["N", 0.1667, 0.6667, 0.4899], ["N", 0.3333, 1.0, 0.4899], ["N", 0.1667, 0.1667, 0.4899], ["N", 0.3333, 0.5, 0.4899], ["N", 0.5, 0.8333, 0.4899], ["N", 0.5, 0.3333, 0.4899], ["N", 0.6667, 0.6667, 0.4899], ["N", 0.8333, 1.0, 0.4899], ["N", 0.6667, 0.1667, 0.4899], ["N", 0.8333, 0.5, 0.4899], ["N", 0.0, 0.8333, 0.4899], ["N", 1.0, 0.3333, 0.4899], ["Ga", 0.1667, 0.6667, 0.4467], ["Ga", 0.3333, 1.0, 0.4467], ["Ga", 0.1667, 0.1667, 0.4467], ["Ga", 0.3333, 0.5, 0.4467], ["Ga", 0.5, 0.8333, 0.4467], ["Ga", 0.5, 0.3333, 0.4467], ["Ga", 0.6667, 0.6667, 0.4467], ["Ga", 0.8333, 1.0, 0.4467], ["Ga", 0.6667, 0.1667, 0.4467], ["Ga", 0.8333, 0.5, 0.4467], ["Ga", 0.0, 0.8333, 0.4467], ["Ga", 1.0, 0.3333, 0.4467], ["N", 0.0, 0.5, 0.4326], ["N", 0.1667, 0.8333, 0.4326], ["N", 0.0, 0.0, 0.4326], ["N", 0.1667, 0.3333, 0.4326], ["N", 0.3333, 0.6667, 0.4326], ["N", 0.3333, 0.1667, 0.4326], ["N", 0.5, 0.5, 0.4326], ["N", 0.6667, 0.8333, 0.4326], ["N", 0.5, 0.0, 0.4326], ["N", 0.6667, 0.3333, 0.4326], ["N", 0.8333, 0.6667, 0.4326], ["N", 0.8333, 0.1667, 0.4326], ["Ga", 0.0, 0.5, 0.3895], ["Ga", 0.1667, 0.8333, 0.3895], ["Ga", 0.0, 0.0, 0.3895], ["Ga", 0.1667, 0.3333, 0.3895], ["Ga", 0.3333, 0.6667, 0.3895], ["Ga", 0.3333, 0.1667, 0.3895], ["Ga", 0.5, 0.5, 0.3895], ["Ga", 0.6667, 0.8333, 0.3895], ["Ga", 0.5, 0.0, 0.3895], ["Ga", 0.6667, 0.3333, 0.3895], ["Ga", 0.8333, 0.6667, 0.3895], ["Ga", 0.8333, 0.1667, 0.3895], ["N", 0.1667, 0.6667, 0.3754], ["N", 0.3333, 1.0, 0.3754], ["N", 0.1667, 0.1667, 0.3754], ["N", 0.3333, 0.5, 0.3754], ["N", 0.5, 0.8333, 0.3754], ["N", 0.5, 0.3333, 0.3754], ["N", 0.6667, 0.6667, 0.3754], ["N", 0.8333, 1.0, 0.3754], ["N", 0.6667, 0.1667, 0.3754], ["N", 0.8333, 0.5, 0.3754], ["N", 0.0, 0.8333, 0.3754], ["N", 1.0, 0.3333, 0.3754], ["H", 0.3333, 1.0, 0.3529], ["H", 0.1667, 0.1667, 0.3529], ["H", 0.3333, 0.5, 0.3529], ["H", 0.5, 0.8333, 0.3529], ["H", 0.6667, 0.6667, 0.3529], ["H", 0.6667, 0.1667, 0.3529], ["H", 0.8333, 0.5, 0.3529], ["H", 0.0, 0.8333, 0.3529], ["H", 1.0, 0.3333, 0.3529], ["Ga", 0.998, 0.501, 0.0031], ["Ga", 0.1635, 0.8364, 0.0016], ["Ga", 0.9985, 0.0014, 0.0027], ["Ga", 0.1665, 0.3326, 0.9988], ["Ga", 0.3329, 0.6679, 0.0005], ["Ga", 0.3389, 0.1702, 0.9986], ["Ga", 0.5, 0.5033, 0.0015], ["Ga", 0.6683, 0.8368, 0.0022], ["Ga", 0.5007, 0.0022, 0.9986], ["Ga", 0.6704, 0.3346, 0.0001], ["Ga", 0.8337, 0.6682, 0.9999], ["Ga", 0.8339, 0.1666, 0.9989], ["N", 0.1657, 0.6696, 0.0151], ["N", 0.3336, 0.0024, 0.0134], ["N", 0.1708, 0.1682, 0.0134], ["N", 0.33, 0.4996, 0.0143], ["N", 0.4989, 0.8357, 0.0139], ["N", 0.5038, 0.336, 0.014], ["N", 0.6673, 0.6688, 0.0143], ["N", 0.8347, 0.0047, 0.0157], ["N", 0.6683, 0.1664, 0.0139], ["N", 0.8313, 0.5019, 0.015], ["N", 0.9981, 0.8347, 0.0156], ["N", 0.001, 0.333, 0.0137], ["Ga", 0.1669, 0.6673, 0.0577], ["Ga", 0.3339, 0.0009, 0.0568], ["Ga", 0.1682, 0.1675, 0.0568], ["Ga", 0.3323, 0.4997, 0.0572], ["Ga", 0.4994, 0.834, 0.057], ["Ga", 0.5008, 0.3334, 0.057], ["Ga", 0.6672, 0.667, 0.0574], ["Ga", 0.8337, 0.0013, 0.0579], ["Ga", 0.6672, 0.1663, 0.0568], ["Ga", 0.8325, 0.5003, 0.0576], ["Ga", 0.9997, 0.8332, 0.0579], ["Ga", 0.0001, 0.3324, 0.057], ["N", 0.0, 0.5, 0.0714], ["N", 0.1667, 0.8333, 0.0714], ["N", 0.0, 0.0, 0.0714], ["N", 0.1667, 0.3333, 0.0714], ["N", 0.3333, 0.6667, 0.0714], ["N", 0.3333, 0.1667, 0.0714], ["N", 0.5, 0.5, 0.0714], ["N", 0.6667, 0.8333, 0.0714], ["N", 0.5, 0.0, 0.0714], ["N", 0.6667, 0.3333, 0.0714], ["N", 0.8333, 0.6667, 0.0714], ["N", 0.8333, 0.1667, 0.0714], ["Ga", 0.0, 0.5, 0.1145], ["Ga", 0.1667, 0.8333, 0.1145], ["Ga", 0.0, 0.0, 0.1145], ["Ga", 0.1667, 0.3333, 0.1145], ["Ga", 0.3333, 0.6667, 0.1145], ["Ga", 0.3333, 0.1667, 0.1145], ["Ga", 0.5, 0.5, 0.1145], ["Ga", 0.6667, 0.8333, 0.1145], ["Ga", 0.5, 0.0, 0.1145], ["Ga", 0.6667, 0.3333, 0.1145], ["Ga", 0.8333, 0.6667, 0.1145], ["Ga", 0.8333, 0.1667, 0.1145], ["N", 0.1667, 0.6667, 0.1286], ["N", 0.3333, 1.0, 0.1286], ["N", 0.1667, 0.1667, 0.1286], ["N", 0.3333, 0.5, 0.1286], ["N", 0.5, 0.8333, 0.1286], ["N", 0.5, 0.3333, 0.1286], ["N", 0.6667, 0.6667, 0.1286], ["N", 0.8333, 1.0, 0.1286], ["N", 0.6667, 0.1667, 0.1286], ["N", 0.8333, 0.5, 0.1286], ["N", 0.0, 0.8333, 0.1286], ["N", 1.0, 0.3333, 0.1286], ["Ga", 0.1667, 0.6667, 0.1717], ["Ga", 0.3333, 1.0, 0.1717], ["Ga", 0.1667, 0.1667, 0.1717], ["Ga", 0.3333, 0.5, 0.1717], ["Ga", 0.5, 0.8333, 0.1717], ["Ga", 0.5, 0.3333, 0.1717], ["Ga", 0.6667, 0.6667, 0.1717], ["Ga", 0.8333, 1.0, 0.1717], ["Ga", 0.6667, 0.1667, 0.1717], ["Ga", 0.8333, 0.5, 0.1717], ["Ga", 0.0, 0.8333, 0.1717], ["Ga", 1.0, 0.3333, 0.1717], ["N", 0.0, 0.5, 0.1859], ["N", 0.1667, 0.8333, 0.1859], ["N", 0.0, 0.0, 0.1859], ["N", 0.1667, 0.3333, 0.1859], ["N", 0.3333, 0.6667, 0.1859], ["N", 0.3333, 0.1667, 0.1859], ["N", 0.5, 0.5, 0.1859], ["N", 0.6667, 0.8333, 0.1859], ["N", 0.5, 0.0, 0.1859], ["N", 0.6667, 0.3333, 0.1859], ["N", 0.8333, 0.6667, 0.1859], ["N", 0.8333, 0.1667, 0.1859], ["Ga", 0.0, 0.5, 0.229], ["Ga", 0.1667, 0.8333, 0.229], ["Ga", 0.0, 0.0, 0.229], ["Ga", 0.1667, 0.3333, 0.229], ["Ga", 0.3333, 0.6667, 0.229], ["Ga", 0.3333, 0.1667, 0.229], ["Ga", 0.5, 0.5, 0.229], ["Ga", 0.6667, 0.8333, 0.229], ["Ga", 0.5, 0.0, 0.229], ["Ga", 0.6667, 0.3333, 0.229], ["Ga", 0.8333, 0.6667, 0.229], ["Ga", 0.8333, 0.1667, 0.229], ["N", 0.1667, 0.6667, 0.2431], ["N", 0.3333, 1.0, 0.2431], ["N", 0.1667, 0.1667, 0.2431], ["N", 0.3333, 0.5, 0.2431], ["N", 0.5, 0.8333, 0.2431], ["N", 0.5, 0.3333, 0.2431], ["N", 0.6667, 0.6667, 0.2431], ["N", 0.8333, 1.0, 0.2431], ["N", 0.6667, 0.1667, 0.2431], ["N", 0.8333, 0.5, 0.2431], ["N", 0.0, 0.8333, 0.2431], ["N", 1.0, 0.3333, 0.2431], ["H", 0.3333, 1.0, 0.2656], ["H", 0.1667, 0.1667, 0.2656], ["H", 0.3333, 0.5, 0.2656], ["H", 0.5, 0.8333, 0.2656], ["H", 0.6667, 0.6667, 0.2656], ["H", 0.6667, 0.1667, 0.2656], ["H", 0.8333, 0.5, 0.2656], ["H", 0.0, 0.8333, 0.2656], ["H", 1.0, 0.3333, 0.2656], ["O", 0.1914, 0.689, 0.702], ["O", 0.498, 0.9865, 0.6566], ["O", 0.6147, 0.4, 0.7146], ["O", 0.315, 0.2156, 0.6598], ["O", 0.4946, 0.4722, 0.7589], ["O", 0.0186, 0.1365, 0.9107], ["Ti", 0.7202, 0.3001, 0.6966], ["Ti", 0.5956, 0.9198, 0.8738], ["O", 0.1238, 0.4958, 0.7359], ["Ti", 0.6102, 0.9772, 0.6822], ["O", 0.6215, 0.8171, 0.6572], ["O", 0.2681, 0.3589, 0.908], ["Ti", 0.7985, 0.9933, 0.937], ["O", 0.4091, 0.8329, 0.8652], ["O", 0.3077, 0.6738, 0.9609], ["O", 0.3381, 0.432, 0.8181], ["O", 0.3262, 0.6768, 0.6553], ["Ti", 0.6247, 0.4709, 0.881], ["O", 0.4503, 0.1008, 0.8987], ["Ti", 0.0095, 0.8402, 0.7613], ["O", 0.8881, 0.7477, 0.7263], ["O", 0.7764, 0.6483, 0.8782], ["O", 0.3387, 0.2634, 0.7224], ["Si", 0.1149, 0.2944, 0.9246], ["O", 0.6258, 0.3206, 0.8628], ["Ti", 0.7648, 0.1276, 0.8145], ["O", 0.8333, 0.8527, 0.9147], ["O", 0.8547, 0.6889, 0.9598], ["O", 0.1768, 0.9993, 0.7571], ["O", 0.167, 0.2516, 0.7732], ["Si", 0.735, 0.8259, 0.7913], ["O", 0.9759, 0.983, 0.9619], ["O", 0.4786, 0.5047, 0.9615], ["O", 0.2212, 0.5043, 0.87], ["O", 0.177, 0.3084, 0.9581], ["O", 0.8854, 0.8315, 0.7905], ["O", 0.1085, 0.9451, 0.9094], ["O", 0.3492, 0.5212, 0.7056], ["O", 0.9778, 0.0263, 0.6579], ["O", 0.6838, 0.8238, 0.7573], ["Ti", 0.5332, 0.1738, 0.9339], ["Si", 0.5501, 0.2469, 0.7971], ["O", 0.1834, 0.8267, 0.6557], ["O", 0.1041, 0.2022, 0.7067], ["O", 0.8668, 0.4999, 0.712], ["Ti", 0.1553, 0.6698, 0.9469], ["O", 0.4971, 0.2367, 0.7631], ["Si", 0.2664, 0.807, 0.8481], ["O", 0.6991, 0.3285, 0.9597], ["O", 0.381, 0.2063, 0.9577], ["O", 0.1362, 0.4977, 0.801], ["O", 0.1349, 0.3188, 0.6595], ["O", 0.8523, 0.1719, 0.9575], ["Ti", 0.0917, 0.0522, 0.884], ["Ti", 0.2836, 0.3878, 0.8603], ["O", 0.1169, 0.6676, 0.8545], ["Ti", 0.7711, 0.6014, 0.7003], ["Ti", 0.3903, 0.1201, 0.8611], ["O", 0.2766, 0.1892, 0.8703], ["Ti", 0.9468, 0.1407, 0.6796], ["O", 0.6994, 0.101, 0.8557], ["O", 0.2514, 0.9421, 0.8568], ["O", 0.9434, 0.9257, 0.8624], ["O", 0.9594, 0.9907, 0.743], ["O", 0.3455, 0.7065, 0.7622], ["O", 0.5457, 0.3787, 0.9165], ["Si", 0.1973, 0.6976, 0.6664], ["O", 0.4999, 0.0384, 0.9589], ["Ti", 0.3091, 0.6434, 0.7253], ["O", 0.0507, 0.5448, 0.66], ["Ti", 0.8555, 0.3556, 0.936], ["O", 0.4548, 0.4977, 0.6594], ["O", 0.7091, 0.2082, 0.9138], ["O", 0.6201, 0.6815, 0.8069], ["O", 0.4355, 0.1492, 0.8215], ["O", 0.6706, 0.8115, 0.8663], ["O", 0.2896, 0.8002, 0.8132], ["Ti", 0.1265, 0.3284, 0.8053], ["O", 0.4849, 0.4787, 0.8662], ["O", 0.924, 0.3697, 0.856], ["O", 0.6556, 0.6819, 0.704], ["O", 0.7207, 0.9499, 0.8073], ["O", 0.1189, 0.2569, 0.8434], ["Ti", 0.5074, 0.5012, 0.7987], ["O", 0.9342, 0.221, 0.8016], ["Ti", 0.7631, 0.2873, 0.8755], ["Ti", 0.396, 0.3625, 0.938], ["O", 0.4805, 0.7968, 0.7043], ["O", 0.994, 0.5073, 0.9621], ["O", 0.0317, 0.3754, 0.9174], ["O", 0.7867, 0.1163, 0.6567], ["O", 0.6588, 0.9601, 0.9105], ["Ti", 0.9766, 0.8456, 0.9411], ["O", 0.8631, 0.4531, 0.9022], ["O", 0.9029, 0.3012, 0.6968], ["O", 0.1412, 0.6585, 0.9094], ["O", 0.5989, 0.408, 0.8071], ["O", 0.1355, 0.8222, 0.9604], ["Ti", 0.2801, 0.323, 0.6831], ["O", 0.8153, 0.6425, 0.6629], ["O", 0.6723, 0.2064, 0.7976], ["O", 0.792, 0.9977, 0.7026], ["O", 0.6219, 0.1204, 0.7065], ["Si", 0.8048, 0.8058, 0.8793], ["Ti", 0.1509, 0.1429, 0.7429], ["Ti", 0.0188, 0.4844, 0.7048], ["O", 0.6878, 0.3265, 0.6601], ["Ti", 0.5053, 0.6648, 0.6809], ["O", 0.0663, 0.716, 0.7712], ["Ti", 0.7931, 0.8642, 0.7259], ["Ti", 0.1944, 0.6682, 0.7855], ["O", 0.6877, 0.8782, 0.963], ["Ti", 0.0678, 0.5205, 0.8786], ["Si", 0.4886, 0.3439, 0.7394]]}, "structure_after_r2scan": {"lattice_angstrom": [[9.567, 5.524, 0.0], [-9.567, 5.524, 0.0], [0.0, 0.0, 45.367]], "sites_fractional": [["Ga", 0.0026, 0.5014, 0.6191], ["Ga", 0.1668, 0.836, 0.6166], ["Ga", 0.9967, 0.0009, 0.618], ["Ga", 0.1622, 0.3311, 0.6187], ["Ga", 0.3349, 0.6663, 0.6146], ["Ga", 0.3306, 0.1711, 0.6202], ["Ga", 0.4958, 0.4972, 0.6188], ["Ga", 0.6634, 0.8324, 0.617], ["Ga", 0.4961, 0.9976, 0.617], ["Ga", 0.6681, 0.3307, 0.6196], ["Ga", 0.8311, 0.6635, 0.6213], ["Ga", 0.8235, 0.1587, 0.6176], ["N", 0.1652, 0.6661, 0.6028], ["N", 0.3323, 0.0061, 0.6046], ["N", 0.1645, 0.1665, 0.604], ["N", 0.3295, 0.4955, 0.6035], ["N", 0.4991, 0.8336, 0.6022], ["N", 0.5022, 0.3336, 0.6056], ["N", 0.6657, 0.6636, 0.6054], ["N", 0.8297, 0.9962, 0.603], ["N", 0.6625, 0.1655, 0.6035], ["N", 0.8347, 0.5, 0.6058], ["N", 0.9954, 0.8315, 0.6057], ["N", 0.9939, 0.3304, 0.6055], ["Ga", 0.166, 0.6662, 0.5605], ["Ga", 0.3336, 0.0018, 0.5614], ["Ga", 0.1668, 0.1668, 0.5614], ["Ga", 0.3328, 0.4987, 0.5609], ["Ga", 0.5005, 0.8339, 0.5602], ["Ga", 0.5004, 0.3331, 0.5621], ["Ga", 0.6669, 0.666, 0.5619], ["Ga", 0.833, 0.9995, 0.5608], ["Ga", 0.6663, 0.1669, 0.5611], ["Ga", 0.8337, 0.5003, 0.5622], ["Ga", 0.9984, 0.8327, 0.5619], ["Ga", 0.9994, 0.3332, 0.5618], ["N", 0.0, 0.5, 0.5471], ["N", 0.1667, 0.8333, 0.5471], ["N", 0.0, 0.0, 0.5471], ["N", 0.1667, 0.3333, 0.5471], ["N", 0.3333, 0.6667, 0.5471], ["N", 0.3333, 0.1667, 0.5471], ["N", 0.5, 0.5, 0.5471], ["N", 0.6667, 0.8333, 0.5471], ["N", 0.5, 0.0, 0.5471], ["N", 0.6667, 0.3333, 0.5471], ["N", 0.8333, 0.6667, 0.5471], ["N", 0.8333, 0.1667, 0.5471], ["Ga", 0.0, 0.5, 0.504], ["Ga", 0.1667, 0.8333, 0.504], ["Ga", 0.0, 0.0, 0.504], ["Ga", 0.1667, 0.3333, 0.504], ["Ga", 0.3333, 0.6667, 0.504], ["Ga", 0.3333, 0.1667, 0.504], ["Ga", 0.5, 0.5, 0.504], ["Ga", 0.6667, 0.8333, 0.504], ["Ga", 0.5, 0.0, 0.504], ["Ga", 0.6667, 0.3333, 0.504], ["Ga", 0.8333, 0.6667, 0.504], ["Ga", 0.8333, 0.1667, 0.504], ["N", 0.1667, 0.6667, 0.4899], ["N", 0.3333, 1.0, 0.4899], ["N", 0.1667, 0.1667, 0.4899], ["N", 0.3333, 0.5, 0.4899], ["N", 0.5, 0.8333, 0.4899], ["N", 0.5, 0.3333, 0.4899], ["N", 0.6667, 0.6667, 0.4899], ["N", 0.8333, 1.0, 0.4899], ["N", 0.6667, 0.1667, 0.4899], ["N", 0.8333, 0.5, 0.4899], ["N", 0.0, 0.8333, 0.4899], ["N", 1.0, 0.3333, 0.4899], ["Ga", 0.1667, 0.6667, 0.4467], ["Ga", 0.3333, 1.0, 0.4467], ["Ga", 0.1667, 0.1667, 0.4467], ["Ga", 0.3333, 0.5, 0.4467], ["Ga", 0.5, 0.8333, 0.4467], ["Ga", 0.5, 0.3333, 0.4467], ["Ga", 0.6667, 0.6667, 0.4467], ["Ga", 0.8333, 1.0, 0.4467], ["Ga", 0.6667, 0.1667, 0.4467], ["Ga", 0.8333, 0.5, 0.4467], ["Ga", 0.0, 0.8333, 0.4467], ["Ga", 1.0, 0.3333, 0.4467], ["N", 0.0, 0.5, 0.4326], ["N", 0.1667, 0.8333, 0.4326], ["N", 0.0, 0.0, 0.4326], ["N", 0.1667, 0.3333, 0.4326], ["N", 0.3333, 0.6667, 0.4326], ["N", 0.3333, 0.1667, 0.4326], ["N", 0.5, 0.5, 0.4326], ["N", 0.6667, 0.8333, 0.4326], ["N", 0.5, 0.0, 0.4326], ["N", 0.6667, 0.3333, 0.4326], ["N", 0.8333, 0.6667, 0.4326], ["N", 0.8333, 0.1667, 0.4326], ["Ga", 0.0, 0.5, 0.3895], ["Ga", 0.1667, 0.8333, 0.3895], ["Ga", 0.0, 0.0, 0.3895], ["Ga", 0.1667, 0.3333, 0.3895], ["Ga", 0.3333, 0.6667, 0.3895], ["Ga", 0.3333, 0.1667, 0.3895], ["Ga", 0.5, 0.5, 0.3895], ["Ga", 0.6667, 0.8333, 0.3895], ["Ga", 0.5, 0.0, 0.3895], ["Ga", 0.6667, 0.3333, 0.3895], ["Ga", 0.8333, 0.6667, 0.3895], ["Ga", 0.8333, 0.1667, 0.3895], ["N", 0.1667, 0.6667, 0.3754], ["N", 0.3333, 1.0, 0.3754], ["N", 0.1667, 0.1667, 0.3754], ["N", 0.3333, 0.5, 0.3754], ["N", 0.5, 0.8333, 0.3754], ["N", 0.5, 0.3333, 0.3754], ["N", 0.6667, 0.6667, 0.3754], ["N", 0.8333, 1.0, 0.3754], ["N", 0.6667, 0.1667, 0.3754], ["N", 0.8333, 0.5, 0.3754], ["N", 0.0, 0.8333, 0.3754], ["N", 1.0, 0.3333, 0.3754], ["H", 0.3333, 1.0, 0.3529], ["H", 0.1667, 0.1667, 0.3529], ["H", 0.3333, 0.5, 0.3529], ["H", 0.5, 0.8333, 0.3529], ["H", 0.6667, 0.6667, 0.3529], ["H", 0.6667, 0.1667, 0.3529], ["H", 0.8333, 0.5, 0.3529], ["H", 0.0, 0.8333, 0.3529], ["H", 1.0, 0.3333, 0.3529], ["Ga", 0.9999, 0.5002, 0.0026], ["Ga", 0.1651, 0.8352, 0.0015], ["Ga", 0.0001, 0.0005, 0.0024], ["Ga", 0.1684, 0.3318, 0.9987], ["Ga", 0.3351, 0.6673, 0.0005], ["Ga", 0.3407, 0.1697, 0.9986], ["Ga", 0.5017, 0.5025, 0.0012], ["Ga", 0.6694, 0.8361, 0.0019], ["Ga", 0.5026, 0.0018, 0.9985], ["Ga", 0.6728, 0.3338, 0.9996], ["Ga", 0.8347, 0.6672, 0.9998], ["Ga", 0.8358, 0.1658, 0.9988], ["N", 0.1673, 0.6687, 0.0149], ["N", 0.3353, 0.0018, 0.0132], ["N", 0.1723, 0.1674, 0.0133], ["N", 0.3319, 0.4989, 0.0142], ["N", 0.5007, 0.8355, 0.0139], ["N", 0.5059, 0.3355, 0.0137], ["N", 0.6687, 0.6683, 0.0142], ["N", 0.8363, 0.0038, 0.0155], ["N", 0.6701, 0.1659, 0.0138], ["N", 0.8335, 0.5012, 0.0147], ["N", 0.9994, 0.8338, 0.0154], ["N", 0.0028, 0.3325, 0.0136], ["Ga", 0.167, 0.6672, 0.0576], ["Ga", 0.334, 0.0007, 0.0567], ["Ga", 0.1682, 0.1672, 0.0568], ["Ga", 0.3325, 0.4996, 0.0571], ["Ga", 0.4998, 0.8342, 0.057], ["Ga", 0.501, 0.3334, 0.0569], ["Ga", 0.6673, 0.6669, 0.0573], ["Ga", 0.8338, 0.0012, 0.0578], ["Ga", 0.6673, 0.1664, 0.0567], ["Ga", 0.8326, 0.5001, 0.0574], ["Ga", 0.9996, 0.833, 0.0578], ["Ga", 0.0004, 0.3324, 0.0569], ["N", 0.0, 0.5, 0.0714], ["N", 0.1667, 0.8333, 0.0714], ["N", 0.0, 0.0, 0.0714], ["N", 0.1667, 0.3333, 0.0714], ["N", 0.3333, 0.6667, 0.0714], ["N", 0.3333, 0.1667, 0.0714], ["N", 0.5, 0.5, 0.0714], ["N", 0.6667, 0.8333, 0.0714], ["N", 0.5, 0.0, 0.0714], ["N", 0.6667, 0.3333, 0.0714], ["N", 0.8333, 0.6667, 0.0714], ["N", 0.8333, 0.1667, 0.0714], ["Ga", 0.0, 0.5, 0.1145], ["Ga", 0.1667, 0.8333, 0.1145], ["Ga", 0.0, 0.0, 0.1145], ["Ga", 0.1667, 0.3333, 0.1145], ["Ga", 0.3333, 0.6667, 0.1145], ["Ga", 0.3333, 0.1667, 0.1145], ["Ga", 0.5, 0.5, 0.1145], ["Ga", 0.6667, 0.8333, 0.1145], ["Ga", 0.5, 0.0, 0.1145], ["Ga", 0.6667, 0.3333, 0.1145], ["Ga", 0.8333, 0.6667, 0.1145], ["Ga", 0.8333, 0.1667, 0.1145], ["N", 0.1667, 0.6667, 0.1286], ["N", 0.3333, 1.0, 0.1286], ["N", 0.1667, 0.1667, 0.1286], ["N", 0.3333, 0.5, 0.1286], ["N", 0.5, 0.8333, 0.1286], ["N", 0.5, 0.3333, 0.1286], ["N", 0.6667, 0.6667, 0.1286], ["N", 0.8333, 1.0, 0.1286], ["N", 0.6667, 0.1667, 0.1286], ["N", 0.8333, 0.5, 0.1286], ["N", 0.0, 0.8333, 0.1286], ["N", 1.0, 0.3333, 0.1286], ["Ga", 0.1667, 0.6667, 0.1717], ["Ga", 0.3333, 1.0, 0.1717], ["Ga", 0.1667, 0.1667, 0.1717], ["Ga", 0.3333, 0.5, 0.1717], ["Ga", 0.5, 0.8333, 0.1717], ["Ga", 0.5, 0.3333, 0.1717], ["Ga", 0.6667, 0.6667, 0.1717], ["Ga", 0.8333, 1.0, 0.1717], ["Ga", 0.6667, 0.1667, 0.1717], ["Ga", 0.8333, 0.5, 0.1717], ["Ga", 0.0, 0.8333, 0.1717], ["Ga", 1.0, 0.3333, 0.1717], ["N", 0.0, 0.5, 0.1859], ["N", 0.1667, 0.8333, 0.1859], ["N", 0.0, 0.0, 0.1859], ["N", 0.1667, 0.3333, 0.1859], ["N", 0.3333, 0.6667, 0.1859], ["N", 0.3333, 0.1667, 0.1859], ["N", 0.5, 0.5, 0.1859], ["N", 0.6667, 0.8333, 0.1859], ["N", 0.5, 0.0, 0.1859], ["N", 0.6667, 0.3333, 0.1859], ["N", 0.8333, 0.6667, 0.1859], ["N", 0.8333, 0.1667, 0.1859], ["Ga", 0.0, 0.5, 0.229], ["Ga", 0.1667, 0.8333, 0.229], ["Ga", 0.0, 0.0, 0.229], ["Ga", 0.1667, 0.3333, 0.229], ["Ga", 0.3333, 0.6667, 0.229], ["Ga", 0.3333, 0.1667, 0.229], ["Ga", 0.5, 0.5, 0.229], ["Ga", 0.6667, 0.8333, 0.229], ["Ga", 0.5, 0.0, 0.229], ["Ga", 0.6667, 0.3333, 0.229], ["Ga", 0.8333, 0.6667, 0.229], ["Ga", 0.8333, 0.1667, 0.229], ["N", 0.1667, 0.6667, 0.2431], ["N", 0.3333, 1.0, 0.2431], ["N", 0.1667, 0.1667, 0.2431], ["N", 0.3333, 0.5, 0.2431], ["N", 0.5, 0.8333, 0.2431], ["N", 0.5, 0.3333, 0.2431], ["N", 0.6667, 0.6667, 0.2431], ["N", 0.8333, 1.0, 0.2431], ["N", 0.6667, 0.1667, 0.2431], ["N", 0.8333, 0.5, 0.2431], ["N", 0.0, 0.8333, 0.2431], ["N", 1.0, 0.3333, 0.2431], ["H", 0.3333, 1.0, 0.2656], ["H", 0.1667, 0.1667, 0.2656], ["H", 0.3333, 0.5, 0.2656], ["H", 0.5, 0.8333, 0.2656], ["H", 0.6667, 0.6667, 0.2656], ["H", 0.6667, 0.1667, 0.2656], ["H", 0.8333, 0.5, 0.2656], ["H", 0.0, 0.8333, 0.2656], ["H", 1.0, 0.3333, 0.2656], ["O", 0.1995, 0.6866, 0.7022], ["O", 0.5043, 0.9835, 0.6568], ["O", 0.6259, 0.3987, 0.715], ["O", 0.3213, 0.2138, 0.6596], ["O", 0.5055, 0.4677, 0.7594], ["O", 0.0236, 0.129, 0.9112], ["Ti", 0.7283, 0.2969, 0.6963], ["Ti", 0.6049, 0.9165, 0.8737], ["O", 0.1346, 0.4889, 0.7346], ["Ti", 0.6171, 0.974, 0.6822], ["O", 0.6297, 0.8145, 0.6571], ["O", 0.2726, 0.3491, 0.9079], ["Ti", 0.8047, 0.9891, 0.9375], ["O", 0.4173, 0.8289, 0.8659], ["O", 0.3116, 0.6705, 0.9608], ["O", 0.3461, 0.4266, 0.8177], ["O", 0.3314, 0.6747, 0.6553], ["Ti", 0.6323, 0.4635, 0.881], ["O", 0.4557, 0.0978, 0.8983], ["Ti", 0.0231, 0.8373, 0.7604], ["O", 0.8996, 0.7454, 0.7257], ["O", 0.7828, 0.6422, 0.8784], ["O", 0.3501, 0.2612, 0.7221], ["Si", 0.1202, 0.2877, 0.9247], ["O", 0.6376, 0.3177, 0.8622], ["Ti", 0.7771, 0.1231, 0.8142], ["O", 0.8387, 0.8482, 0.9145], ["O", 0.8542, 0.6817, 0.9596], ["O", 0.19, 0.9952, 0.7554], ["O", 0.1787, 0.2465, 0.7725], ["Si", 0.7502, 0.8211, 0.7916], ["O", 0.978, 0.9785, 0.9617], ["O", 0.4828, 0.5012, 0.9611], ["O", 0.2295, 0.4963, 0.8697], ["O", 0.1807, 0.3047, 0.9583], ["O", 0.9019, 0.8302, 0.79], ["O", 0.1112, 0.9319, 0.9098], ["O", 0.3605, 0.5192, 0.7053], ["O", 0.9865, 0.0259, 0.6577], ["O", 0.6964, 0.8203, 0.758], ["Ti", 0.5392, 0.1704, 0.9338], ["Si", 0.5567, 0.2384, 0.7971], ["O", 0.188, 0.8242, 0.6559], ["O", 0.1144, 0.2002, 0.7061], ["O", 0.8772, 0.4971, 0.711], ["Ti", 0.1603, 0.6672, 0.9466], ["O", 0.5065, 0.2307, 0.7628], ["Si", 0.2759, 0.801, 0.8482], ["O", 0.7034, 0.3242, 0.9593], ["O", 0.385, 0.2019, 0.9576], ["O", 0.1482, 0.496, 0.8001], ["O", 0.1446, 0.3217, 0.6595], ["O", 0.8562, 0.1673, 0.9576], ["Ti", 0.0936, 0.0409, 0.8849], ["Ti", 0.2886, 0.3776, 0.8593], ["O", 0.1275, 0.6594, 0.8537], ["Ti", 0.7817, 0.5985, 0.7], ["Ti", 0.3921, 0.1114, 0.8609], ["O", 0.2739, 0.1766, 0.8696], ["Ti", 0.9524, 0.1354, 0.6801], ["O", 0.709, 0.0958, 0.8554], ["O", 0.2556, 0.9333, 0.8567], ["O", 0.9479, 0.918, 0.8622], ["O", 0.9718, 0.9881, 0.7418], ["O", 0.3546, 0.7041, 0.7618], ["O", 0.5511, 0.3712, 0.9165], ["Si", 0.2035, 0.6961, 0.6666], ["O", 0.5042, 0.0336, 0.9585], ["Ti", 0.3172, 0.6398, 0.725], ["O", 0.0569, 0.5429, 0.6599], ["Ti", 0.8615, 0.3507, 0.9358], ["O", 0.4635, 0.497, 0.659], ["O", 0.7148, 0.2033, 0.9137], ["O", 0.6381, 0.676, 0.8074], ["O", 0.4402, 0.1426, 0.8214], ["O", 0.6754, 0.8043, 0.8663], ["O", 0.3049, 0.8003, 0.8134], ["Ti", 0.1359, 0.3258, 0.8038], ["O", 0.4911, 0.4649, 0.8652], ["O", 0.934, 0.3627, 0.8562], ["O", 0.666, 0.6794, 0.7042], ["O", 0.7388, 0.9462, 0.8081], ["O", 0.1241, 0.253, 0.8416], ["Ti", 0.5186, 0.4959, 0.7991], ["O", 0.9425, 0.2215, 0.7993], ["Ti", 0.771, 0.2811, 0.8753], ["Ti", 0.4026, 0.3578, 0.9378], ["O", 0.4901, 0.7947, 0.7041], ["O", 0.9994, 0.5035, 0.9617], ["O", 0.0362, 0.3676, 0.9169], ["O", 0.7932, 0.1128, 0.6569], ["O", 0.6707, 0.96, 0.91], ["Ti", 0.979, 0.8388, 0.9415], ["O", 0.8691, 0.4476, 0.902], ["O", 0.9095, 0.2963, 0.6962], ["O", 0.1491, 0.6521, 0.9091], ["O", 0.6073, 0.3996, 0.807], ["O", 0.1365, 0.8173, 0.9605], ["Ti", 0.288, 0.3225, 0.6828], ["O", 0.8218, 0.6397, 0.6625], ["O", 0.6765, 0.1944, 0.7977], ["O", 0.7997, 0.9931, 0.7027], ["O", 0.6309, 0.1183, 0.7066], ["Si", 0.8094, 0.7992, 0.8794], ["Ti", 0.1623, 0.1387, 0.742], ["Ti", 0.0279, 0.4787, 0.7038], ["O", 0.6944, 0.3238, 0.6599], ["Ti", 0.5165, 0.6625, 0.6811], ["O", 0.0793, 0.7126, 0.7701], ["Ti", 0.8027, 0.8598, 0.726], ["Ti", 0.2078, 0.669, 0.7857], ["O", 0.6895, 0.8704, 0.9626], ["Ti", 0.0772, 0.5133, 0.8784], ["Si", 0.4988, 0.3402, 0.7396]]}, "definitions": "The barrier for holes is the channel's valence edge less the insulator's, and that for electrons is the insulator's conduction edge less the channel's. By our own rule, the glass's valence edge passes over one filled level for every 20 anions, which in oxides usually puts it 0.2 to 0.7 eV under the highest, and with nitrogen can put it further. Its conduction edge passes over up to as many empty levels that are spread over fewer than ten atoms.", "notes_on_the_results": {"known_limit": "Against 12 measured cases on GaN and SiC, ten of this method's conduction edges were within about 0.8 eV, as often high as low. MgO's was about 3 eV too low, and that of an oxide of Al and Ti 1.5 eV too high. So a change in the barrier for electrons between insulators was no better than predicting none. "}, "run_times": ["r²SCAN and HSE06 on the channel's crystal (4 atoms): 11 s on 16 vCPUs (Intel Xeon).", "melt, quench and vibrations of the glass with PET-MAD, 6 runs (105 atoms): 2,420 to 3,205 s each on 4 vCPUs (AMD EPYC).", "r²SCAN relaxation of the glass in the DFT code, 6 runs (105 atoms): 201 to 1,240 s each on 16 vCPUs (AMD EPYC, Intel Xeon).", "levels of the glass in the DFT code, once with HSE06 and twice with dielectric-dependent PBE0, 6 runs (105 atoms): 332 to 901 s each on 16 vCPUs (AMD EPYC, Intel Xeon).", "melt and quench of the insulator on the channel with PET-MAD, 10 runs (282 atoms): 708 to 1,618 s each on 16 vCPUs (AMD EPYC, Intel Xeon).", "r²SCAN relaxation of the stack in the DFT code, 10 runs (372 atoms): 332 to 1,210 s each on 16 vCPUs (AMD EPYC, Intel Xeon)."]}